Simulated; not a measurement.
{"formula": "Ba4Sn3O10", "space_group": "I4/mmm", "property": "point defect", "of": {"defect": "Sb on Sn's site", "site": ["Sn", "4e", 0, 0, 0.1387]}, "method": {"name": "DD-RSH-CAM supercell at one k-point, with the atoms held where r²SCAN left them after a search in PBEsol, and corrected for its size", "program": "VASP 6.6.1, with our DFT code for the band gap and the permittivities, and pydefect 0.10.1 for the correction", "known_error": "Seventeen donors' levels were 0.19 eV from measured ones on average, but the six deeper than 0.1 eV were 0.4 off and the worst 1.7."}, "notes": ["Charges from +1 to −1 were calculated, in a supercell of 85 atoms whose images lie 9.3 Å apart. There, at one mean-value k-point, away from Γ, VASP relaxed eleven defect structures with PBEsol, and then, with r²SCAN, the best at each charge that the defect held. A relaxation stops, often at its first step in the second functional, once it is predicted to gain under 4 meV more in the first or 8 meV in the second, and that gain is counted. One that runs out of steps may have up to 50 meV left. The size correction (after Kumagai and Oba) uses a static permittivity of 14.9 to 18.6 by axis. Of two sites it is on the one that is lowest at a charge of +1, by 0.13 eV in PBEsol. Its other charges were started only there, and on another site its levels may differ.", "Only the nearest neighbours are listed, so longer bonds may be left out.", "The remaining notes are on the crystal's structure and ground state.", "The gap of an oxide of Zn, Cd, In or tetravalent Sn in r²SCAN is often half the real one."], "caution": "Some of these results are doubtful; see the notes after them.", "values": {"host_band_gap_eV": 4.41, "stable_charges": [1, 0], "transition_levels": [{"charges": "+1/0", "above_valence_band_eV": 4.4, "below_conduction_band_eV": 0.01, "kind": "shallow donor"}]}, "structure": {"cell": {"a": 4.143, "c": 29.83}, "sites": [["Ba", "4e", 0, 0, 0.2969], ["Ba", "4e", 0, 0, 0.4313], ["Sn", "2a", 0, 0, 0], ["Sn", "4e", 0, 0, 0.1387], ["O", "4c", 0, 0.5, 0], ["O", "4e", 0, 0, 0.0692], ["O", "4e", 0, 0, 0.2078], ["O", "8g", 0, 0.5, 0.1379]], "relaxed_in": "r²SCAN", "starting_structure": "a calculated one from the Alexandria database"}, "ground_state": {"method": "r²SCAN", "program": "our DFT code", "energy_above_hull_meV_per_atom": 0, "magnetic_order": "none"}, "notes_on_the_results": {"notes": ["VASP then ran DD-RSH-CAM on two of the defect's structures and on the perfect cell, with the atoms held. Those are the states that were stable in r²SCAN or might become so, and the hybrid hasn't tested any other charge. The valence-band top is the perfect cell's highest level, moved by r²SCAN's step from its k-point to the true top, and the gap of 4.4 eV is DD-RSH-CAM's by our DFT code. These values leave out spin–orbit coupling, which hardly changes the ground state's gap. DD-RSH-CAM's share of exact exchange falls from 100% at short range to 24% at long range, which is the inverse of the crystal's electronic permittivity, and is half way between at 0.3 Å.", "As the Fermi level rises through the gap, the defect's charge goes from +1 to 0. (+1/0) is shallow: no deeper state of its electron was found, and a hydrogen-like model with a calculated band mass of 0.34 free-electron masses binds it by roughly 0.015 eV. No negative state was found to be stable in the gap.", "Counting from the valence-band top, the study from r²SCAN's energies, in HSE06's gap of 3.1 eV, has (+1/0) shallow, about 0.015 eV from the conduction-band bottom by a hydrogen-like model.", "At a charge of +1, it has 6 O at 2.00 Å, where Sn had 6 O at 2.07 Å.", "At a charge of −1 the extra electrons spread widely from each of the search's usual starting structures that settled in PBEsol, whose conduction band lies too low. So four distorted starting structures were relaxed again at a k-point where that band lies 1.40 eV higher. None gave a settled structure with those electrons localised in the gap. A DX centre isn't ruled out.", "A shallow level's depth isn't the hybrid's own, since the model takes its mass and permittivity from the study in r²SCAN. In our tests on nine oxides of Zn, Cd or main-group metals, DD-RSH-CAM's gap was always wider than the measured one, by 0.7 eV on average. So this gap may be too wide, and levels may lie nearer one edge or both than is given."]}, "run_times": {"this_property": ["Our DFT code, r²SCAN DFPT permittivity and Born charges with their ground state (17 atoms, 81 k-points, further k-points of its own for the field's response): 18 s on 16 vCPUs (AMD EPYC).", "Our DFT code, RPA@r²SCAN dielectric matrix at one q-point with its ground state (17 atoms, 9 k-points, 1,068 empty bands, 150 eV screening cutoff): 47 s on 16 vCPUs (AMD EPYC).", "Our DFT code, DD-RSH-CAM single point (17 atoms, 49 k-points): 71 s on 16 vCPUs (AMD EPYC).", "Our DFT code, DD-RSH-CAM's screened stand-in single point with band energies (17 atoms, 49 k-points, bands at 2 k-points): 2.1 min on 16 vCPUs (AMD EPYC).", "Our DFT code, r²SCAN single point (17 atoms, 49 k-points): 8 s on 4 vCPUs (AMD EPYC).", "Our DFT code, HSE06 single point with band energies (17 atoms, 49 k-points, bands at 2 k-points): 71 s on 16 vCPUs (AMD EPYC).", "Our DFT code, r²SCAN single point with band energies (17 atoms, 81 k-points, bands at 4 k-points): 13 s on 4 vCPUs (AMD EPYC).", "Our DFT code, r²SCAN DFPT Γ-point phonons, permittivity and Born charges with their ground state (17 atoms, 81 k-points, further k-points of its own for the field's response): 46 s on 16 vCPUs (AMD EPYC).", "pydefect, finite-size charge corrections, 13 runs: 2 to 3 s each on 4 vCPUs (AMD EPYC), summing to 29 s.", "Its runs, timed or not, include those on the perfect crystal, and the semilocal search for the defect's structures."]}}